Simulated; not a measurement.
{"formula": "CsCa(CO3)2", "space_group": "C2/c", "property": "magnetic ground state among collinear orders", "method": {"name": "r²SCAN", "program": "dft", "known_error": "On oxides and halides that come out as metals without a U in our tests, it told rightly whether a magnet has a net moment or is an antiferromagnet in 25 of 44, and gave moments to 32 of 38 that have no magnetic order. Its competing phases and elements may have used any of our builds. Put on one zero, their energies agreed within 0.13 meV per atom in nine of ten, but about one magnetic run in fifty ended in another state."}, "notes": ["The moments are spins alone, and a site's is that within a sphere whose radius is about 0.4 of its atom's shortest bond.", "A label such as O1 counts that element's sites, in the structure's order.", "r²SCAN can give a metal moments that are too large, or that the real one lacks, and can choose the wrong order."], "caution": "Some of these results are doubtful; see the notes after them.", "values": {"magnetic_order": "ferromagnetic", "kind_of_order_is_decided_in_this_method": false, "net_moment_μB_per_formula_unit": 1.0, "magnetisation_T": 0.074, "site_moments_μB": {"O1": 0.14, "O2": 0.11, "O3": 0.08}, "spin_polarisation_at_fermi_level_percent": -100, "whole_band_gap_of_the_insulating_spin_eV": 6.32, "list_of_orders": [{"order": "parallel spins", "energy_meV_per_magnetic_atom": 0}, {"order": "no moments", "energy_meV_per_magnetic_atom": 28}]}, "structure": {"cell": {"a": 9.235, "b": 9.951, "c": 7.57, "beta": 114.47}, "sites": [["Cs", "4e", 0, 0.1062, 0.25], ["Ca", "4e", 0, 0.6353, 0.25], ["C", "8f", 0.2161, 0.3874, 0.2328], ["O", "8f", 0.086, 0.3619, 0.0855], ["O", "8f", 0.1657, 0.1918, 0.7238], ["O", "8f", 0.225, 0.5089, 0.8354]], "relaxed_in": "r²SCAN", "starting_structure": "a calculated one from the Alexandria database"}, "ground_state": {"method": "r²SCAN", "program": "dft", "energy_above_hull_meV_per_atom": 65}, "notes_on_the_results": {"notes": ["By their coarse meshes of k-points, the list's energies can be several meV off.", "The polarisation is averaged over about 0.1 eV, and is negative since it favours the minority spin.", "The crystal's relaxation moved far from the starting structure.", "The magnetic order is undecided, since a rougher run with opposed spins, which are slight within the atomic spheres, ended near or below parallel spins and wasn't followed up. The values are for the lowest of the other states.", "No state is clearly lower than this one, of those found from eight collinear starts. The list's distances and energies, per O, are from rougher runs with fewer k-points, on the structure relaxed from parallel spins. With the two compared states relaxed and with the full k-points, the best other state lies 27 meV per O higher. One rougher run, whose opposed spins are slight within the atomic spheres, ended 2.4 meV per O above parallel spins, and isn't counted among the other states. So parallel spins may lead by less or not at all.", "It is a half-metal, with its gap in the majority spin. The crystal's carriers and moments are those of holes in its anions' p bands. A functional without exact exchange spreads such holes too far, and so can a hybrid on the same symmetric structure. A real crystal would probably trap them, on single anions or in bonds between two, and not be a magnetic metal."]}}